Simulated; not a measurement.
{"formula": "CaMnO3", "space_group": "Imma", "property": "magnetic ordering temperature, exchange couplings and magnons", "method": {"name": "r²SCAN linear response, with a classical Monte Carlo", "program": "The DFT code and UppASD 6.0.2"}, "notes": ["The spins are turned slightly, with all the electrons free to relax, and the energy is mapped on E = −Σ J e·e over pairs of unit vectors, so a positive J favours parallel spins.", "The magnons are from linear spin-wave theory without anisotropy.", "The response leaves out the U with which the crystal was relaxed.", "The Curie–Weiss temperature is much rougher than an ordering temperature, and can have the wrong sign where couplings compete.", "A coupling's neighbours are the number of such pairs that an atom of its first site has, on average.", "With the same couplings, quantum spins S would have mean-field and Curie–Weiss temperatures (S + 1)/S times as large as these classical ones.", "The remaining notes are on the crystal's structure and ground state.", "In our tests on oxides, the gap in r²SCAN with a U missed measured ones by 0.5 eV on average, and was about as often too wide as too narrow.", "r²SCAN+U can choose the wrong magnetic order, or give one to a crystal that really has none."], "caution": "The crystal's structure or ground state is in some doubt; see the notes after the results.", "values": {"neel_temperature_K": 90, "mean_field_temperature_K": 138, "curie_weiss_temperature_K": -204, "model_keeps_the_order": true, "magnon_bandwidth_meV": 30, "fastest_magnon_speed_km_per_s": 9.5, "mean_spins_with_what_they_induce_μB": {"Mn": 2.92}, "chief_couplings": [{"pair": "Mn–Mn", "distance_Å": 3.7, "neighbours": 2, "spins": "opposed", "J_meV": -6.2}, {"pair": "Mn–Mn", "distance_Å": 3.73, "neighbours": 4, "spins": "opposed", "J_meV": -8.2}, {"pair": "Mn–Mn", "distance_Å": 5.25, "neighbours": 10, "spins": "parallel", "J_meV": -1.2}, {"pair": "Mn–Mn", "distance_Å": 5.31, "neighbours": 2, "spins": "parallel", "J_meV": -0.7}, {"pair": "Mn–Mn", "distance_Å": 7.39, "neighbours": 2, "spins": "parallel", "J_meV": 1.1}, {"pair": "Mn–Mn", "distance_Å": 7.47, "neighbours": 4, "spins": "parallel", "J_meV": 0.8}]}, "measured": ["Measured on CaMnO3 (perovskite, Pnma): Néel temperature 120 K (approximate value).", "Measured on CaMnO3 (perovskite, Pnma): Néel temperature 123 K.", "Measured on CaMnO3 (Pnma): Néel temperature 117 K (G-type antiferromagnetic)."], "structure": {"cell": {"a": 5.251, "b": 7.394, "c": 5.31}, "sites": [["Ca", "4e", 0, 0.25, 0.4921], ["Mn", "4a", 0, 0, 0], ["O", "4e", 0, 0.25, 0.9245], ["O", "8g", 0.25, 0.0414, 0.25]], "relaxed_in": "r²SCAN+U (U = 1.7 eV on Mn)", "starting_structure": "a calculated one from the Open Quantum Materials Database"}, "ground_state": {"method": "r²SCAN+U", "program": "dft", "energy_above_hull_meV_per_atom": 22, "magnetic_order": "antiferromagnetic"}, "notes_on_the_results": {"notes": ["In this calculation it is an insulator.", "All of one atom's couplings add up to: Mn +35.7 meV. In such a sum each counts as positive where it favours this order. The model fades them out between 7 and 14 Å, and each sum is of the faded ones, though the chief couplings are given whole. In the model, parallel spins lie 44 meV per spin above this order, with the structure held.", "In the model this order is stable against every small turn, so no spiral, canting or other order lies lower.", "The response is on a k-mesh of 98 points, with a smearing of 0.05 eV.", "For Cr, Mn, Fe and Ni, r²SCAN's couplings are usually too strong (judging by Alaei et al., arXiv:2504.15764). Classical spins order too low, which partly hides that in the temperature.", "The remaining notes are on the crystal's structure and ground state.", "The crystal's relaxation began in space group C2/c with 20 atoms in the primitive cell, and ended within 0.03 Å of the higher symmetry of space group Imma.", "Another structure of this formula, one from the Materials Project in space group Pnma, lies 9 meV per atom below the crystal."]}, "run_times": {"this_property": ["r²SCAN single point (20 atoms, 75 k-points, spin-polarised, light settings): 6 s on 16 vCPUs (Intel Xeon).", "r²SCAN single point with exchange couplings (20 atoms, 98 k-points, spin-polarised): 6.7 min on 16 vCPUs (Intel Xeon).", "UppASD, classical Heisenberg Monte Carlo temperature scan with the model's ground state and spin waves (4 spins and 484 couplings per cell, supercells of some thousands of spins): 3.2 min on 2 vCPUs (AMD EPYC).", "Together these used 1.9 vCPU-hours."]}}